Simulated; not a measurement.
{"formula": "Mg6ZnGa", "space_group": "Amm2", "property": "orbital make-up of the electronic states", "method": {"name": "r²SCAN, with Löwdin's projections of the states", "program": "our DFT code", "known_error": "In our tests on 61 crystals, our DFT code and VASP agreed within 0.05 eV on a centre and 1 point on a share nine times in ten, but another choice of orbitals often changes a share by 10 to 60% of itself, and typically moves a centre by 0.1 eV, or by 0.3 for an early metal's d and 0.7 for a metal's p."}, "notes": ["Our DFT code projects the states on free atoms' orbitals, made orthogonal by Löwdin's method, and our own script averages over energy, so counts and shares are approximate.", "A shell's centre is the mean energy of the middle 80% of its filled states, over all its element's atoms, and its marks are the means around their 10% and 90% points. Its count includes its share of the bonds, so a formally empty shell has one too.", "In our tests against measurement (in arXiv:1505.05245 and arXiv:2007.11150), r²SCAN put the d states of Zn and Cd 1.6 to 3.2 eV too high.", "Energies are from the Fermi level, and states are counted down to −17 eV. A shell may have gaps between its marks, so its centre is a mean and needn't be a level. Weight in a distant band can pull a mark far out, and the centre too.", "Densities of states are of both spins, and are converged to about 5%, except beside narrow peaks and in dips. Those at the Fermi level are averaged over about 0.1 eV, so beside a steep edge they take in its tail."], "caution": "Some of these results are doubtful; see the notes after them.", "structure": {"cell": {"a": 4.899, "b": 6.262, "c": 10.515}, "sites": [["Mg", "2a", 0, 0, 0.0005], ["Mg", "2a", 0, 0, 0.5], ["Mg", "4d", 0, 0.2483, 0.2436], ["Mg", "4e", 0.5, 0.2501, 0.4166], ["Zn", "2b", 0.5, 0, 0.1649], ["Ga", "2b", 0.5, 0, 0.6657]], "relaxed_in": "r²SCAN", "starting_structure": "a calculated one from the Alexandria database"}, "values": {"filled_shells": {"Zn 3d": {"electrons_per_atom": 10.0, "centre_eV": -7.46, "lower_mark_eV": -7.5, "upper_mark_eV": -7.4}, "Ga 4s": {"electrons_per_atom": 1.8, "centre_eV": -6.15, "lower_mark_eV": -8.2, "upper_mark_eV": -2.1}, "Ga 4p": {"electrons_per_atom": 3.5, "centre_eV": -2.79, "lower_mark_eV": -5.6, "upper_mark_eV": -0.7}}, "states_at_the_fermi_level_per_eV_per_atom": 0.32, "mean_states_per_eV_per_atom_in_ranges_from_the_fermi_level": {"−1.5 to 0 eV": 0.33, "−0.3 to 0 eV": 0.31, "0 to 0.3 eV": 0.33, "0 to 1.5 eV": 0.39}, "shares_at_the_fermi_level_percent": {"Ga 4p": 18, "Ga 4s": 3, "the rest": 79}, "states_at_the_fermi_level_per_eV_per_atom_of_its_element": {"Zn 3d": 0.006, "Ga 4s": 0.077, "Ga 4p": 0.46}}, "ground_state": {"method": "r²SCAN", "program": "our DFT code", "energy_above_hull_meV_per_atom": 73, "magnetic_order": "none"}, "notes_on_the_results": {"notes": ["Within 1.5 eV of the Fermi level the density of states, per eV and atom and averaged over about 0.1 eV, is highest (0.43) at +1.25 eV. Within 1.5 eV of the Fermi level it is lowest (0.30) at −0.30 eV.", "The rest of the states lies in shells that aren't named, such as most elements' outer s, or in no orbital, as between the atoms. At the Fermi level it is so large that the named shells are a poor description. Most metals' empty p shells aren't projected on, so their neighbours' counts and shares take in part of that weight."]}, "run_times": {"this_property": ["Our DFT code, r²SCAN single point with density of states (8 atoms, 7×7×7 k-mesh, 2,016-point k-mesh for the density of states): 20 s on 16 vCPUs (AMD EPYC)."]}}